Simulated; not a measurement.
{"formula": "Cs3TlMn2Br8", "space_group": "P-3m1", "property": "refractive index and optical absorption", "method": {"name": "r²SCAN+U+rVV10 by independent particles, moved to HSE06's gap, without excitons, local fields, phonons or spin–orbit coupling", "program": "dft", "known_error": "We have no test on magnets, and in our tests on 54 other crystals with direct gaps over 1.2 eV, it missed the refractive index measured below the gap by 3% on average."}, "notes": ["In a magnet one shift for all transitions is crude, and those within an ion's own shell, which colour many such crystals, are missing. If p, d or f levels of Tl form a band edge, spin–orbit coupling mixes them, which can brighten a weak or forbidden transition, though not one that parity forbids, and can shrink the spread between polarisations.", "Spin–orbit coupling, which is left out, narrows the band gap by an estimated 0.29 eV, and may move the onsets by as much.", "The onsets share the error of HSE06's gap. In our tests on 44 magnetic insulators of 3d metals, HSE06 missed the measured gap, mostly an edge of absorption, by 0.7 eV on average, and was usually too wide.", "The remaining notes are on the crystal's structure and ground state.", "In our tests on five chlorides and bromides, the gap in r²SCAN with a U was up to 1.5 eV too narrow.", "With spin–orbit coupling a gap in r²SCAN+U+rVV10 is usually too narrow, so it needn't be nearer the real one than the gap without.", "r²SCAN+U+rVV10 can choose the wrong magnetic order, or give one to a crystal that really has none."], "structure": {"cell": {"a": 7.866, "c": 10.251}, "sites": [["Cs", "1a", 0, 0, 0], ["Cs", "2d", "1/3", "2/3", 0.3914], ["Tl", "1b", 0, 0, 0.5], ["Mn", "2d", "1/3", "2/3", 0.8177], ["Br", "2d", "1/3", "2/3", 0.0558], ["Br", "6i", 0.1689, 0.8311, 0.7064]], "relaxed_in": "r²SCAN+U+rVV10 (U = 1.7 eV on Mn)", "starting_structure": "a calculated one from the Alexandria database"}, "values": {"refractive_index_at_long_wavelengths": 1.78, "electronic_permittivity": 3.16, "refractive_index_at_589_nm": 1.82, "refractive_index_at_589_nm_by_polarisation": {"across c": 1.8, "along c": 1.87}, "birefringence_at_long_wavelengths": 0.063, "birefringence_at_589_nm": 0.069, "abbe_number": 24, "onset_of_direct_absorption_at_1_per_μm_eV": 4.55, "onset_above_band_gap_eV": 0.08, "onset_of_direct_absorption_at_10_per_μm_eV": 4.56, "direct_absorption_at_589_nm_per_μm": 0, "efficiency_of_an_ideal_solar_cell_0.5_μm_thick_by_direct_absorption_percent": 0.0}, "ground_state": {"method": "r²SCAN+U+rVV10", "program": "dft", "energy_above_hull_meV_per_atom": 79, "magnetic_order": "antiferromagnetic"}, "notes_on_the_results": {"notes": ["Every transition is moved up by 0.55 eV, which makes the least direct gap 4.55 eV, as in HSE06. The band gap in HSE06 is 4.47 eV, and without phonons nothing is absorbed between the two.", "The transition across r²SCAN+U+rVV10's least direct gap, at M, is weak: its Kane energy 2|p|²/m is 0.77 eV, as a mean over polarisations (1.1 across c and 0.11 along c). The first transition at that point whose mean Kane energy is 1 eV or more lies 1.57 eV higher. But absorption is strong just above that gap, so the transition across the least direct gap doesn't describe the edge.", "Some polarisation reaches 1 per μm at 4.55 eV, and at 4.86 eV all of them do, a spread of 0.31 eV. By axis, it is first reached at 4.55 eV across c and 4.86 eV along c.", "Up to 12 eV, the mean ε₂, smoothed by 0.1 eV, has peaks of 2.5 at 5.1 eV, 3.4 at 6.1 eV and 3.6 at 8.3 eV."]}, "run_times": {"this_property": ["HSE06 single point with band energies (14 atoms, 18 k-points, bands at 2 k-points, spin-polarised): 85 s on 16 vCPUs (Intel Xeon).", "r²SCAN+U+rVV10 single point with independent-particle optics (14 atoms, 100 k-points, 165 bands, k·p interpolation between the k-points, spin-polarised): 1.9 min on 16 vCPUs (Intel Xeon).", "r²SCAN+U+rVV10 single point with independent-particle optics (14 atoms, 100 k-points, 1 k-point for the optics, 52 empty bands, spin-polarised): 80 s on 16 vCPUs (Intel Xeon).", "Together these used 74 vCPU-minutes."]}}